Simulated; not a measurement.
{"series": "CCHCHCC*, on the clean faces of conductors", "what_changes": "the face", "about": "These values are gathered from the members' own records, and the series may have further members that aren't given here. A pair of members is compared in the methods that have both. The methods disagree on it if two put it in opposite orders, each by more than any stated margin, and it's otherwise too close to tell if one is within that margin. Signs are counted likewise. A percentage is null where the mean size is within the margin. Agreement between methods doesn't show that they're right.", "quantities": [{"quantity": "the energy of 5 CH4(g) → CCHCHCC* + 9 H2(g), in eV", "methods_and_checks": ["Plane-wave PAW DFT. rev-vdW-DF2 made the structures and vibrations, from starts that learned potentials proposed, and r²SCAN+rVV10, optB88-vdW and RPBE are single points on those structures. optB88-vdW is close kin to rev-vdW-DF2, so their agreement shows little, and RPBE has no dispersion, so it binds large fragments too weakly. A star marks what is adsorbed. Each fragment is alone in its cell on a clean face, where a film that grows is crowded and rough. Energies are electronic, with no zero-point energy unless they say so. Against 9 binding energies of H, O and small molecules on Ru, Rh and Ir, derived from measurements, the mean absolute error was 0.33 eV (29% of the mean size) in rev-vdW-DF2, 0.49 (43%) in r²SCAN+rVV10, 0.33 (29%) in optB88-vdW and 0.29 (25%) in RPBE. In rev-vdW-DF2, all of them were too strong. RPBE's error is mostly that of NH₃ and two alkanes, which it binds too weakly or not at all. In rev-vdW-DF2, 7 differences between them of over 0.2 eV (0.61 on average) were 25% off, and 100% had the right sign. So rev-vdW-DF2 missed our pass mark (0.2 eV and 25%, with differences under 50% off and 85% right in sign). Trends between faces are barely tested. No measured case had a halogen, a precursor or a large ligand, or was on Mo or a compound."], "members": [{"member": "Al₃Sc(111)", "rev-vdW-DF2": 6.88, "r²SCAN+rVV10": 7.68, "optB88-vdW": 6.69, "RPBE": 8.23}, {"member": "CoAl(110)", "rev-vdW-DF2": 5.8, "r²SCAN+rVV10": 6.41, "optB88-vdW": 5.86, "RPBE": 7.22}, {"member": "Cu(111)", "rev-vdW-DF2": 8.39, "r²SCAN+rVV10": 8.89, "optB88-vdW": 8.35, "RPBE": 9.82}, {"member": "D0₂₃-ZrAl₃(110)", "rev-vdW-DF2": 6.82, "r²SCAN+rVV10": 7.6, "optB88-vdW": 6.64, "RPBE": 8.27}, {"member": "Ir(100)", "rev-vdW-DF2": 4.91, "r²SCAN+rVV10": 5.33, "optB88-vdW": 5.08, "RPBE": 6.63}, {"member": "Ir(211)", "rev-vdW-DF2": 5.03, "r²SCAN+rVV10": 5.47, "optB88-vdW": 5.3, "RPBE": 6.72}, {"member": "IrAl(110)", "rev-vdW-DF2": 6.95, "r²SCAN+rVV10": 7.7, "optB88-vdW": 6.99, "RPBE": 8.42}, {"member": "Mo(110)", "rev-vdW-DF2": 3.94, "r²SCAN+rVV10": 4.49, "optB88-vdW": 4.04, "RPBE": 5.55}, {"member": "Mo(111)", "rev-vdW-DF2": 4.21, "r²SCAN+rVV10": 4.87, "optB88-vdW": 4.44, "RPBE": 5.99}, {"member": "Mo(321)", "rev-vdW-DF2": 3.8, "r²SCAN+rVV10": 4.31, "optB88-vdW": 3.97, "RPBE": 5.59}, {"member": "Mo₅Si₃(110)", "rev-vdW-DF2": 6.69, "r²SCAN+rVV10": 7.52, "optB88-vdW": 6.66, "RPBE": 8.22}, {"member": "NiAl(110)", "rev-vdW-DF2": 7.39, "r²SCAN+rVV10": 8.07, "optB88-vdW": 7.34, "RPBE": 8.82}, {"member": "Rh(100)", "rev-vdW-DF2": 5.21, "r²SCAN+rVV10": 5.76, "optB88-vdW": 5.36, "RPBE": 6.85}, {"member": "Rh(211)", "rev-vdW-DF2": 4.92, "r²SCAN+rVV10": 5.4, "optB88-vdW": 5.15, "RPBE": 6.84}, {"member": "RhAl(110)", "rev-vdW-DF2": 7.43, "r²SCAN+rVV10": 8.28, "optB88-vdW": 7.41, "RPBE": 8.91}, {"member": "Ru(0001)", "rev-vdW-DF2": 5.09, "r²SCAN+rVV10": 5.63, "optB88-vdW": 5.27, "RPBE": 6.82}, {"member": "Ru(10-11)", "rev-vdW-DF2": 4.46, "r²SCAN+rVV10": 5.04, "optB88-vdW": 4.62, "RPBE": 6.09}, {"member": "Ru(10-15)", "rev-vdW-DF2": 4.2, "r²SCAN+rVV10": 4.77, "optB88-vdW": 4.43, "RPBE": 6.09}, {"member": "RuAl(100)", "rev-vdW-DF2": 7.57, "r²SCAN+rVV10": 8.63, "optB88-vdW": 7.45, "RPBE": 9.01}, {"member": "RuAl(110)", "rev-vdW-DF2": 5.6, "r²SCAN+rVV10": 6.2, "optB88-vdW": 5.68, "RPBE": 7.17}, {"member": "ScSi(010)", "rev-vdW-DF2": 6.77, "r²SCAN+rVV10": 7.58, "optB88-vdW": 6.62, "RPBE": 8.26}, {"member": "Ti₅Si₃(0001)", "note": "It has no spin in r²SCAN+rVV10, which would make the slab a stronger magnet. Its energy includes rev-vdW-DF2's change with spin less the clean slab's, of -0.01 eV.", "rev-vdW-DF2": 5.12, "r²SCAN+rVV10": 5.9, "optB88-vdW": 5.21, "RPBE": 6.99}, {"member": "β-Mo₂N(001)", "rev-vdW-DF2": 5.24, "r²SCAN+rVV10": 6.03, "optB88-vdW": 5.29, "RPBE": 6.95}, {"member": "η₂-CuAl(001)", "rev-vdW-DF2": 7.3, "r²SCAN+rVV10": 8.13, "optB88-vdW": 7.04, "RPBE": 8.48}], "agreement": {"margin": 0.05, "all methods but RPBE": {"on_each_member's_sign": {"agree": 24, "disagree": 0}, "on_each_pair's_order": {"agree": 257, "disagree": 5, "too_close_to_tell": 14}}, "all methods": {"on_each_member's_sign": {"agree": 24, "disagree": 0}, "on_each_pair's_order": {"agree": 248, "disagree": 7, "too_close_to_tell": 21}}, "r²SCAN+rVV10 against rev-vdW-DF2": {"on_each_member's_sign": {"agree": 24, "disagree": 0}, "on_each_pair's_order": {"agree": 267, "disagree": 2, "too_close_to_tell": 7}, "mean_difference": 0.665, "mean_absolute_difference_as_percent_of_the_mean_size": 11.4, "mean_absolute_difference_in_changes_between_members_as_percent_of_their_mean_size": 11.9}, "optB88-vdW against rev-vdW-DF2": {"on_each_member's_sign": {"agree": 24, "disagree": 0}, "on_each_pair's_order": {"agree": 260, "disagree": 1, "too_close_to_tell": 15}, "mean_difference": 0.0488, "mean_absolute_difference_as_percent_of_the_mean_size": 2.3, "mean_absolute_difference_in_changes_between_members_as_percent_of_their_mean_size": 11.3}, "RPBE against rev-vdW-DF2": {"on_each_member's_sign": {"agree": 24, "disagree": 0}, "on_each_pair's_order": {"agree": 256, "disagree": 2, "too_close_to_tell": 18}, "mean_difference": 1.59, "mean_absolute_difference_as_percent_of_the_mean_size": 27.4, "mean_absolute_difference_in_changes_between_members_as_percent_of_their_mean_size": 14.0}}}]}